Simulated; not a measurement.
{"formula": "C14H6Cl2CuN2O8", "space_group": "P-1", "property": "orbital make-up of the electronic states", "method": {"name": "r²SCAN+rVV10, with Löwdin's projections of the states", "program": "our DFT code", "known_error": "In our tests on 61 crystals, our DFT code and VASP agreed within 0.05 eV on a centre and 1 point on a share nine times in ten, but another choice of orbitals often changes a share by 10 to 60% of itself, and typically moves a centre by 0.1 eV, or by 0.3 for an early metal's d and 0.7 for a metal's p."}, "notes": ["Our DFT code projects the states on free atoms' orbitals, made orthogonal by Löwdin's method, and our own script averages over energy, so counts and shares are approximate.", "A shell's centre is the mean energy of the middle 80% of its filled states, over all its element's atoms, and its marks are the means around their 10% and 90% points. Its count includes its share of the bonds, so a formally empty shell has one too.", "Energies are from the valence-band top, and states are counted down to −12 eV. A shell may have gaps between its marks, so its centre is a mean and needn't be a level. Weight in a distant band can pull a mark far out, and the centre too.", "The shares of the highest filled and the lowest empty state are means over any states that are degenerate with them. Those within 0.3 eV can differ, since a flatter band nearby can outweigh that state.", "The rest of the states lies in shells that aren't named, such as most elements' outer s, or in no orbital, as between the atoms. Most metals' empty p shells aren't projected on, so their neighbours' counts and shares take in part of that weight.", "The remaining notes are on the crystal's structure and ground state.", "Without a U, the gap in r²SCAN+rVV10 of a compound with moments on an open d shell can be several times too narrow.", "r²SCAN+rVV10 can choose the wrong magnetic order, or give one to a crystal that really has none."], "caution": "Some of these results are doubtful; see the notes after them.", "values": {"filled_shells": {"Cu 3d": {"electrons_per_atom": 9.2, "centre_eV": -2.2, "lower_mark_eV": -4.7, "upper_mark_eV": -0.6}, "C 2p": {"electrons_per_atom": 2.5, "centre_eV": -5.19, "lower_mark_eV": -9.8, "upper_mark_eV": -1.2}, "O 2p": {"electrons_per_atom": 4.5, "centre_eV": -4.03, "lower_mark_eV": -8.4, "upper_mark_eV": -1.4}, "N 2p": {"electrons_per_atom": 1.8, "centre_eV": -8.07, "lower_mark_eV": -9.0, "upper_mark_eV": -6.5}, "H 1s": {"electrons_per_atom": 0.7, "centre_eV": -6.02, "lower_mark_eV": -10.2, "upper_mark_eV": -3.8}, "Cl 3p": {"electrons_per_atom": 5.0, "centre_eV": -3.13, "lower_mark_eV": -6.5, "upper_mark_eV": -1.3}}, "shares_within_0.3_eV_of_the_valence_band_top_percent": {"Cu 3d": 53, "O 2p": 37, "C 2p": 6, "the rest": 3}, "shares_within_0.3_eV_of_the_conduction_band_bottom_percent": {"Cu 3d": 59, "O 2p": 29, "C 2p": 5, "the rest": 5}, "shares_of_the_highest_filled_state_percent": {"Cu 3d": 58, "O 2p": 33, "C 2p": 7, "the rest": 2}, "shares_of_the_lowest_empty_state_percent": {"Cu 3d": 59, "O 2p": 29, "C 2p": 6, "N 2p": 1, "the rest": 5}}, "structure": {"cell": {"a": 4.978, "b": 11.63, "c": 13.845, "alpha": 83.48, "beta": 84.97, "gamma": 85.49}, "sites": [["Cu", "2i", 0.2092, 0.0508, 0.4711], ["C", "2i", 0.0151, 0.7835, 0.0638], ["C", "2i", 0.0177, 0.8688, 0.2456], ["C", "2i", 0.0247, 0.9094, 0.3437], ["C", "2i", 0.1278, 0.2262, 0.7635], ["C", "2i", 0.1305, 0.2664, 0.8539], ["C", "2i", 0.156, 0.9206, 0.1621], ["C", "2i", 0.1611, 0.8782, 0.0724], ["C", "2i", 0.2442, 0.8225, 0.5862], ["C", "2i", 0.224, 0.4427, 0.277], ["C", "2i", 0.249, 0.4383, 0.3759], ["C", "2i", 0.3829, 0.3647, 0.2234], ["C", "2i", 0.4161, 0.7247, 0.6335], ["C", "2i", 0.4387, 0.7196, 0.7331], ["C", "2i", 0.4294, 0.3555, 0.4195], ["O", "2i", 0.0063, 0.1824, 0.405], ["O", "2i", 0.1375, 0.1148, 0.1819], ["O", "2i", 0.1602, 0.1217, 0.5927], ["O", "2i", 0.2143, 0.9715, 0.3548], ["O", "2i", 0.298, 0.4157, 0.5703], ["O", "2i", 0.3528, 0.7065, 0.4423], ["O", "2i", 0.37, 0.9084, 0.5456], ["O", "2i", 0.4732, 0.9695, 0.8614], ["N", "2i", 0.2841, 0.0301, 0.1626], ["N", "2i", 0.4594, 0.3544, 0.5227], ["H", "2i", 0.0133, 0.75, -0.006], ["H", "2i", 0.0854, 0.5066, 0.2413], ["H", "2i", 0.1319, 0.4992, 0.4189], ["H", "2i", 0.2373, 0.2681, 0.6999], ["H", "2i", 0.2725, 0.9202, 0.0091], ["H", "2i", 0.323, 0.7816, 0.7758], ["Cl", "2i", 0.3199, 0.3827, 0.8632], ["Cl", "2i", 0.3619, 0.3743, 0.0992]], "relaxed_in": "r²SCAN+rVV10", "starting_structure": "a measured one from the Crystallography Open Database"}, "ground_state": {"method": "r²SCAN+rVV10", "program": "our DFT code", "energy_above_hull_meV_per_atom": 443, "magnetic_order": "antiferromagnetic"}, "notes_on_the_results": {"notes": ["What a shell has below the lowest energy that is counted, as in the 2s bands of N, O and F, is left out, so its count can be short. That limit may run through a band here, so the marks and centres of H 1s may depend on it."]}, "run_times": {"this_property": ["Our DFT code, r²SCAN+rVV10 single point with density of states (132 atoms, 3×3×3 k-mesh, 120-point k-mesh for the density of states, spin-polarised): 17 min on 16 vCPUs (AMD EPYC)."]}}